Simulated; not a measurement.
{"series": "Cl atoms through openings in monolayer 1H-WS₂", "what_changes": "the opening", "about": "These values are gathered from the members' own records, and the series may have further members that aren't given here. A pair of members is compared in the methods that have both. The methods disagree on it if two put it in opposite orders, each by more than any stated margin, and it's otherwise too close to tell if one is within that margin. Signs are counted likewise. A percentage is null where the mean size is within the margin. Agreement between methods doesn't show that they're right.", "quantities": [{"quantity": "the barrier for one neutral atom to pass through, from where it lands on the upper face (0 where it falls into the opening; a low one can hide a deep trap, as it leaves out the energy to get away), in eV", "methods_and_checks": ["Plane-wave PAW DFT in VASP 6.6.1, on a neutral, free-standing sheet. r²SCAN+rVV10 (in TaS₂ and NbS₂, rev-vdW-DF2) relaxed the minima and paths, which the learned potential PET-MAD-S 1.6 proposed, and the other functionals are single points at its structures. Energies are static, with no zero-point terms. This kind missed its only measured barrier: r²SCAN+rVV10 gives 4.2 eV for H through flat graphene, four times the 1.0 eV that one lab infers for it (Sun et al., arXiv:1912.09220), perhaps of another process. H's binding to graphene is within 3% of a value inferred from its lifetime on graphite, and Si's bond in graphene's vacancy within 4% of its imaged length. Six of seven observed sites or moments are right. The exception is H on h-BN, which is seen on B in a thin film, and here rests unbonded. Nothing is checked for the chalcogenides, or for a barrier at a defect. The search can miss a lower path or minimum. Two random cases that were searched again, harder and from another seed, gave the same within 1 meV, which is too few to say how often. The cell's size is still untested for atoms. The other functionals are at the main one's lattice constant, so part of their spread is strain. In graphene and h-BN, RPBE gains about 0.8 eV for each Å by which the sheet's bonds lengthen in all, which can be most of a low barrier, and rev-vdW-DF2 a third of that. "], "members": [{"member": "no defect", "note": "In r²SCAN+rVV10 the top lies 7.8 eV over the free atom, so a landed atom leaves the sheet more easily than it passes, unless leaving has as high a barrier, which wasn't calculated.", "r²SCAN+rVV10": 8.59, "HSE06+D3(BJ)": 8.38, "rev-vdW-DF2": 8.18, "RPBE+D3(0)": 8.82}, {"member": "one S vacancy in the upper face", "note": "In r²SCAN+rVV10 the top lies 5.0 eV over the free atom, so a landed atom leaves the sheet more easily than it passes, unless leaving has as high a barrier, which wasn't calculated.", "r²SCAN+rVV10": 7.91, "HSE06+D3(BJ)": 8.16, "rev-vdW-DF2": 7.42, "RPBE+D3(0)": 7.61}, {"member": "two S vacancies, one in each face and as close as they can be", "note": "In r²SCAN+rVV10 the top lies 0.7 eV over the free atom, so a landed atom leaves the sheet more easily than it passes, unless leaving has as high a barrier, which wasn't calculated.", "r²SCAN+rVV10": 3.97, "HSE06+D3(BJ)": 3.78, "rev-vdW-DF2": 3.93, "RPBE+D3(0)": 3.96}], "agreement": {"margin": 0.1, "all methods": {"on_each_member's_sign": {"agree": 3, "disagree": 0}, "on_each_pair's_order": {"agree": 3, "disagree": 0}}, "HSE06+D3(BJ) against r²SCAN+rVV10": {"on_each_member's_sign": {"agree": 3, "disagree": 0}, "on_each_pair's_order": {"agree": 3, "disagree": 0}, "mean_difference": -0.05, "mean_absolute_difference_as_percent_of_the_mean_size": 3.2, "mean_absolute_difference_in_changes_between_members_as_percent_of_their_mean_size": 10.0}, "rev-vdW-DF2 against r²SCAN+rVV10": {"on_each_member's_sign": {"agree": 3, "disagree": 0}, "on_each_pair's_order": {"agree": 3, "disagree": 0}, "mean_difference": -0.313, "mean_absolute_difference_as_percent_of_the_mean_size": 4.6, "mean_absolute_difference_in_changes_between_members_as_percent_of_their_mean_size": 9.7}, "RPBE+D3(0) against r²SCAN+rVV10": {"on_each_member's_sign": {"agree": 3, "disagree": 0}, "on_each_pair's_order": {"agree": 3, "disagree": 0}, "mean_difference": -0.0267, "mean_absolute_difference_as_percent_of_the_mean_size": 2.6, "mean_absolute_difference_in_changes_between_members_as_percent_of_their_mean_size": 11.5}}}, {"quantity": "the atom's binding energy in the deepest minimum that was found at the opening with the sheet's atoms in their places, from the free atom (positive where it binds), in eV", "methods_and_checks": ["Plane-wave PAW DFT in VASP 6.6.1, on a neutral, free-standing sheet. r²SCAN+rVV10 (in TaS₂ and NbS₂, rev-vdW-DF2) relaxed the minima and paths, which the learned potential PET-MAD-S 1.6 proposed, and the other functionals are single points at its structures. Energies are static, with no zero-point terms. This kind missed its only measured barrier: r²SCAN+rVV10 gives 4.2 eV for H through flat graphene, four times the 1.0 eV that one lab infers for it (Sun et al., arXiv:1912.09220), perhaps of another process. H's binding to graphene is within 3% of a value inferred from its lifetime on graphite, and Si's bond in graphene's vacancy within 4% of its imaged length. Six of seven observed sites or moments are right. The exception is H on h-BN, which is seen on B in a thin film, and here rests unbonded. Nothing is checked for the chalcogenides, or for a barrier at a defect. The search can miss a lower path or minimum. Two random cases that were searched again, harder and from another seed, gave the same within 1 meV, which is too few to say how often. The cell's size is still untested for atoms. The other functionals are at the main one's lattice constant, so part of their spread is strain. In graphene and h-BN, RPBE gains about 0.8 eV for each Å by which the sheet's bonds lengthen in all, which can be most of a low barrier, and rev-vdW-DF2 a third of that. "], "members": [{"member": "no defect", "r²SCAN+rVV10": 0.8, "HSE06+D3(BJ)": 0.77, "rev-vdW-DF2": 0.96, "RPBE+D3(0)": 0.85}, {"member": "one S vacancy in the upper face", "r²SCAN+rVV10": 2.87, "HSE06+D3(BJ)": 3.14, "rev-vdW-DF2": 2.86, "RPBE+D3(0)": 2.51}, {"member": "two S vacancies, one in each face and as close as they can be", "r²SCAN+rVV10": 3.27, "HSE06+D3(BJ)": 3.59, "rev-vdW-DF2": 3.24, "RPBE+D3(0)": 2.85}], "agreement": {"margin": 0.1, "all methods": {"on_each_member's_sign": {"agree": 3, "disagree": 0}, "on_each_pair's_order": {"agree": 3, "disagree": 0}}, "HSE06+D3(BJ) against r²SCAN+rVV10": {"on_each_member's_sign": {"agree": 3, "disagree": 0}, "on_each_pair's_order": {"agree": 3, "disagree": 0}, "mean_difference": 0.187, "mean_absolute_difference_as_percent_of_the_mean_size": 8.9, "mean_absolute_difference_in_changes_between_members_as_percent_of_their_mean_size": 14.2}, "rev-vdW-DF2 against r²SCAN+rVV10": {"on_each_member's_sign": {"agree": 3, "disagree": 0}, "on_each_pair's_order": {"agree": 3, "disagree": 0}, "mean_difference": 0.04, "mean_absolute_difference_as_percent_of_the_mean_size": 2.9, "mean_absolute_difference_in_changes_between_members_as_percent_of_their_mean_size": 7.7}, "RPBE+D3(0) against r²SCAN+rVV10": {"on_each_member's_sign": {"agree": 3, "disagree": 0}, "on_each_pair's_order": {"agree": 3, "disagree": 0}, "mean_difference": -0.243, "mean_absolute_difference_as_percent_of_the_mean_size": 12.0, "mean_absolute_difference_in_changes_between_members_as_percent_of_their_mean_size": 19.0}}}]}